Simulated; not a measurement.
{"formula": "CaScAuZn", "space_group": "P4mm", "property": "plasma frequency and Fermi velocity", "method": {"name": "r²SCAN", "program": "The DFT code and BoltzTraP2 26.3.1", "known_error": "In our tests on 28 metals, its plasma frequencies missed the measured ones by 13% in the median and were mostly too high, most of all in the magnets Fe and FeSn, at 1.7 and 2.6 times the measured."}, "notes": ["BoltzTraP2 interpolated the bands from 525 irreducible k-points. The sums over the Fermi surface are at 300 K, without spin–orbit coupling. The plasma frequency is Drude's, unscreened. All electrons are taken to have one mean free path λ, which isn't calculated. Correlations that make electrons heavier are left out."], "values": {"plasma_frequency_eV": 4.34, "rms_fermi_velocity_1e5_m_per_s": 5.21, "resistivity_times_mean_free_path_1e-16_ohm_m2": 14.1, "lowest_plasma_frequency_eV": 3.3, "highest_plasma_frequency_eV": 4.77, "resistivity_times_mean_free_path_along_best_axis_1e-16_ohm_m2": 12.3, "resistivity_times_mean_free_path_along_worst_axis_1e-16_ohm_m2": 20.4}, "structure": {"cell": {"a": 3.477, "c": 7.04}, "sites": [["Ca", "1a", 0, 0, 0], ["Sc", "1a", 0, 0, 0.5039], ["Au", "1b", 0.5, 0.5, 0.7095], ["Zn", "1b", 0.5, 0.5, 0.2903]], "relaxed_in": "r²SCAN", "starting_structure": "a calculated one from the Alexandria database"}, "ground_state": {"method": "r²SCAN", "program": "dft", "energy_above_hull_meV_per_atom": 46, "magnetic_order": "none"}, "notes_on_the_results": {"notes": ["The plasma frequency is 4.77 eV in the ab plane and 3.30 along c, with a root mean square of 4.34. On their own k-mesh, these sums have 0.56 states per eV and atom at the Fermi level.", "The resistivity times λ is 12.3 × 10⁻¹⁶ Ω m² in the ab plane and 20.4 along c, with a harmonic mean of 14.1."]}, "run_times": {"this_property": ["r²SCAN single point with band energies, 5 runs (4 atoms, 512 k-points): from 15 s (bands at 105 k-points) to 22 s (bands at 320 k-points) on 4 vCPUs (AMD EPYC), summing to 90 s.", "BoltzTraP2, band interpolation and Boltzmann transport, 3 runs (4 atoms, 4 bands): from 11 s (105 irreducible k-points) to 11 s (525 irreducible k-points) on 4 vCPUs (Intel Xeon), summing to 33 s.", "Together these used 8.2 vCPU-minutes."]}}